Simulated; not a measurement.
{"formula": "RhF3", "space_group": "R-3c", "property": "elastic stiffness", "method": {"name": "r²SCAN, from the stresses under strains of about 1% with the atoms relaxed, at 0 K", "program": "dft", "known_error": "In our tests of r²SCAN on semiconductors and insulators without moments, the bulk modulus was typically 6% from the measured one (167 crystals), and the shear modulus 4%, mostly too high (57)."}, "notes": ["The constants are the independent ones, in Voigt's notation, with x along a and y in the plane of a and b.", "The first three moduli are a polycrystal's, as Hill's means of Reuss's and Voigt's bounds, and they give the sound speeds and the Debye temperature. The hydrostatic bulk modulus is a single crystal's, in the limit of zero pressure. The minimum conductivity is Cahill's estimate of what vibrations alone would carry in the same solid fully disordered, at high temperature, and isn't the crystal's.", "An elastically stable crystal can still have unstable vibrations.", "The remaining notes are on the crystal's structure and ground state.", "In our tests on compounds of Rh, Ir, Pd, Pt or Au with oxygen or a halogen, the gap in r²SCAN was typically 30 to 50% narrower than HSE06's, which may itself be too wide."], "caution": "Some of these results are doubtful; see the notes after them.", "structure": {"cell": {"a": 4.883, "c": 13.605}, "sites": [["Rh", "6b", 0, 0, 0], ["F", "18e", 0.3343, 0, 0.25]], "relaxed_in": "r²SCAN", "starting_structure": "a measured one from the Crystallography Open Database"}, "values": {"bulk_modulus_GPa": 68.0, "shear_modulus_GPa": 39.7, "young_modulus_GPa": 99.7, "poisson_ratio": 0.26, "elastically_stable": true, "elastic_constants_GPa": {"C11": 109, "C12": 26.7, "C13": 58.0, "C33": 121, "C44": 66.9, "C14": -30.3}, "density_g_per_cm3": 5.67, "hydrostatic_bulk_modulus_GPa": 66.6, "bulk_modulus_bounds_GPa": [66.6, 69.5], "shear_modulus_bounds_GPa": [31.2, 48.2], "universal_anisotropy_index": 2.8, "bulk_over_shear_modulus": 1.71, "young_moduli_along_x_y_z_GPa": [65.4, 65.4, 71.9], "linear_compressibilities_along_x_y_z_per_TPa": [6.49, 6.49, 2.04], "longitudinal_sound_speed_km_per_s": 4.62, "transverse_sound_speed_km_per_s": 2.65, "mean_sound_speed_km_per_s": 2.94, "debye_temperature_K": 385, "minimum_lattice_thermal_conductivity_W_per_m_K": 1.1}, "ground_state": {"method": "r²SCAN", "program": "dft", "energy_above_hull_meV_per_atom": 0, "magnetic_order": "none"}, "notes_on_the_results": {"notes": ["The crystal is so anisotropic that its polycrystal's shear modulus, and what follows from that, is only a rough guide."]}, "run_times": {"this_property": ["r²SCAN relaxation in a fixed cell for the elastic constants, 4 runs (8 atoms, 6×6×6 k-mesh): from 11 s to 13 s (both of those: 3 steps) on 16 vCPUs, summing to 48 s.", "r²SCAN relaxation in a fixed cell for the elastic constants (8 atoms, 6×6×6 k-mesh, 1 step): 11 s on 4 vCPUs (Intel Xeon).", "Together these used 14 vCPU-minutes."]}}